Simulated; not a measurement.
{"formula": "Fe4Ta2O9", "space_group": "Cc", "property": "band gap", "method": {"name": "HSE06, without phonons or spin–orbit coupling, but for the values that name the coupling", "program": "dft", "known_error": "In our tests on 44 magnetic insulators of 3d metals, HSE06 missed the measured gap, mostly an edge of absorption, by 0.7 eV on average, and was usually too wide."}, "notes": ["Excitations within a partly filled d shell can absorb light far below this gap.", "That is with the moments along c, and is only an estimate, since a magnet's band edges may be other states in the two methods.", "The remaining notes are on the crystal's structure and ground state.", "r²SCAN+U can choose the wrong magnetic order, or give one to a crystal that really has none.", "With a U, an order of the d orbitals can distort a crystal far more than it really does."], "caution": "The crystal's structure or ground state is in some doubt; see the notes after the results.", "values": {"band_gap_eV": 3.05, "gap_type": "direct", "valence_top_at": "Γ", "conduction_bottom_at": "Γ", "least_direct_gap_eV": 3.05, "band_gap_with_spin_orbit_eV": 3.02, "sizes_of_the_largest_moments_within_atomic_spheres_μB": {"Fe": 3.44}}, "structure": {"cell": {"a": 9.067, "b": 5.239, "c": 14.268, "beta": 90.21}, "sites": [["Fe", "4a", 0, 0.0046, 0], ["Fe", "4a", 0.0036, 0.0115, 0.294], ["Fe", "4a", 0.3333, 0.0056, 0.116], ["Fe", "4a", 0.3354, 0.0157, 0.3223], ["Ta", "4a", 0.1636, 0.4914, 0.9515], ["Ta", "4a", 0.1693, 0.482, 0.6651], ["O", "4a", 0.0029, 0.3289, 0.7235], ["O", "4a", 0.0066, 0.3293, 0.3891], ["O", "4a", 0.02, 0.3683, 0.0603], ["O", "4a", 0.1559, 0.1676, 0.8943], ["O", "4a", 0.1615, 0.2082, 0.5555], ["O", "4a", 0.1873, 0.1879, 0.2224], ["O", "4a", 0.3029, 0.3684, 0.059], ["O", "4a", 0.3255, 0.3039, 0.7228], ["O", "4a", 0.3368, 0.3679, 0.3972]], "relaxed_in": "r²SCAN+U (U = 2.5 eV on Fe)", "starting_structure": "a calculated one from the Materials Project"}, "ground_state": {"method": "r²SCAN+U", "program": "dft", "energy_above_hull_meV_per_atom": 3, "band_gap_eV": 2.48, "band_gap_with_spin_orbit_eV": 2.45, "magnetic_order": "ferrimagnetic"}, "notes_on_the_results": {"notes": ["Both edges belong to the spin of the positive moments.", "The gap with spin–orbit coupling is HSE06's, less the 0.03 eV that the coupling takes from the gap in r²SCAN+U on this structure.", "The remaining notes are on the crystal's structure and ground state.", "The crystal's relaxation began in space group P-3c1 with 30 atoms in the primitive cell, and didn't keep that symmetry.", "The lowest calculated mixture of competing phases rests on the fitted energy of Fe, with which that metal's compounds are usually off by 0.1 eV for each of its atoms, and seldom by over 0.3. Alloys and other metal-rich compounds of Fe are left out in r²SCAN+U, and one of them might lower the mixture.", "Its opposed Fe moments are equal, as in an antiferromagnet, and it counts as ferrimagnetic only because no symmetry relates their sites."]}, "run_times": {"this_property": ["HSE06 single point with band energies (30 atoms, 30 k-points, bands at 6 k-points, spin-polarised): 5.0 min on 16 vCPUs (AMD EPYC)."]}}